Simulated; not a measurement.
{"step": "Ti(CH3)Cl3* → Ti(CH3)Cl2* + Cl*", "covered_by": "Cl*, 14 in the cell, or 10.3 a nm²", "face": "C54-TiSi₂(111)", "about": "Part of a network of reactions for the thermal atomic layer deposition of TiSi2 on itself. The slab was cut from the crystal at rev-vdW-DF2's lattice (a = 4.805, b = 8.267, c = 8.541 Å), and is 6.9 Å thick, with its lowest 42% of atoms held and Si outermost. In rev-vdW-DF2 it had the lowest surface energy of 26 endings of 9 low-index faces that aren't polar, each in its smallest cell, at chemical potentials midway between those of the film's equilibria with its two neighbouring solids. In rev-vdW-DF2's tests of this slab with Cl, CO and an adatom, a finer k-mesh than the energies' moved an energy of adsorption by up to 0.01 eV (1.1%), a wider cell (where the site was the same) by 0.006 eV (0.5%), and more held layers by 0.04 eV (3.5%), where the percentages are of those energies' mean size. The film is taken to be this form of the crystal, though it may grow in another, or be amorphous.", "method": "Plane-wave PAW DFT in our DFT code. rev-vdW-DF2 made the structures and vibrations, from starts that learned potentials proposed, and r²SCAN+rVV10, optB88-vdW and RPBE are single points on those structures. optB88-vdW is close kin to rev-vdW-DF2, so their agreement shows little. RPBE has no dispersion, so it binds large fragments too weakly, to the slab and to each other. A star marks what is adsorbed. Energies are electronic, with no zero-point energy unless they say so. PET-MAD ran with D3 dispersion. The slab is Ti24Si48, with its lowest 30 atoms held, in a cell of 1.36 nm² by 27.5 Å, with a dipole correction. Its k-mesh is 2×2 shifted for structures and 3×3 for energies, which are extrapolated from a Gaussian smearing of 0.2 eV. Each energy had a search for lower electronic states. rev-vdW-DF2's also tested for a magnet, and the other methods have spin only where it found one. In a bond or a structure the slab's atoms are marked (s) and the layer's (l), and z is from the slab's highest atom under the layer alone. Atoms count as bonded within 1.22 times the sum of their covalent radii plus 0.1 Å, and hollows of different stacking aren't told apart. Wavenumbers are with the slab held still, so by the reduced mass the stretch of a bond to one of its atoms is too low, by up to about half where that atom is much the lighter. The layer is held still too, so the stretch of a heavy atom's bond to one of its light atoms can be several times too low. The layer's copies are spectators, and whatever the equation names is added to them. Every structure has that same count, which stay whole on the slab but are arranged anew, and its energy is taken against the layer alone, as its own search arranged it, which needn't be the lowest way. What is added can squeeze the spectators into the rest of a small cell, which can cost more than on a wide face at this coverage. Only a metal atom that is added, bare or in a complex, may bond to spectators, and not if one of its ligands is their like. Any other bond to one counts as another species, and so as another step. Whether such a layer would form, or last at a process's temperature, isn't tested here. Each reactant and product is at its lowest found, in a cell of its own with the whole layer. But Ti(CH3)Cl3* was sought by landing the free molecule, so a lower form may lie behind a barrier. A path may pass through such a form, and the values still count from the given one.", "the_layer_alone_in_rev-vdW-DF2": {"copies_by_their_bonds": {"Cl to 1 Si and 1 Ti": 6, "Cl to 1 Si": 6, "Cl to 1 Si and 2 Ti": 2}, "it_rebuilds_the_face": "It moves atoms of the slab by up to about 1.6 Å."}, "search": "The learned potential PET-MAD began 36 scans and 80 guesses with the bonds half made, tried tops in 64 further arrangements of the spectators, and refined the lowest.", "known_errors": ["Against 15 barriers of small molecules on Ru, Rh, Ir and NiAl, derived from measurements (three are those of functionals that match molecular beams, one of them RPBE), the mean absolute error was 0.41 eV (46% of the mean size) in rev-vdW-DF2, 0.50 (55%) in r²SCAN+rVV10, 0.35 (39%) in optB88-vdW and 0.16 (18%) in RPBE. On average rev-vdW-DF2 put the 7 from the gas 0.56 eV (77%) too low, the 5 splittings on the surface 0.29 eV (31%) too low and the 3 recombinations 0.28 eV (22%) too high. In rev-vdW-DF2, 29 differences between them of over 0.2 eV (0.87 on average) were 58% off, and 86% had the right sign. So rev-vdW-DF2 missed our pass mark (0.2 eV and 25%, with differences under 50% off and 85% right in sign). RPBE met it. Trends between faces are barely tested. No measured case had a halogen, a precursor or a large ligand, or was on Mo or a silicide.", "In all 26 whole reactions that were checked against tabulated enthalpies (of metal halides, carbonyls and RuO₄), all four methods put the way from the gaseous precursor to the film too far uphill, by a mean 1.6 to 1.9 eV a molecule (47% to 57% of the mean size). Their spread doesn't show this error, and how it's shared among the steps is unknown.", "That check is of clean faces. Among spectators only two values were checked, water's binding among O on Ru and CO's barrier to burning among O on Rh (with 0.44 of a layer, against the measured 0.5), and the mean absolute error was 0.18 eV (20% of the mean size) in rev-vdW-DF2, 0.33 (37%) in r²SCAN+rVV10, 0.18 (21%) in optB88-vdW and 0.27 (30%) in RPBE. These are too few for a pass.", "A lower arrangement may exist. A fragment that is no step's reactant has seldom had such a start.", "Of 161 random states and tops on covered faces, a search twice as long from another seed found one lower by over 0.1 eV for 29 (18%), by 1.12 eV at most, and only a higher one for 25. It found one for 1 of the 2 that had none.", "In 14 random cases with no spin in the narrower cells, VASP's r²SCAN+rVV10 gave the saddles' heights over their two ends within 0.008 eV of this program's on average (1.0% of their mean size), and 0.04 eV at worst."], "outcome": "Its barrier is unknown, which doesn't show that the step is slow. The search with the potential found no path from these reactants to these products. That may mean that the layer leaves it no room or reacts with it, or only that the search failed.", "notes": ["Ti(CH3)Cl3* is bound differently on the clean face (Ti to 3 Si and 1 Ti; C to 1 Si; Cl to 1 Si), so the two faces' values are of unlike states."], "doubts": ["Some of these results are doubtful; see the notes after them."], "notes_on_the_results": {"doubts": ["Ti(CH3)Cl3*, with the layer, moves an atom of the slab by about 1.91 Å, so it doesn't simply lie on the face as that was cut.", "On PET-MAD 25 of 112 starts of Ti(CH3)Cl3* broke up, so it may split where it reaches the slab, as most of those starts put it in a ready hole in the layer. Its state is only the lowest that stayed whole.", "In rev-vdW-DF2 1 of 5 starts of Ti(CH3)Cl3* on the clean face didn't stay as they were. The lowest of those became TiCl3* + CH3*, 0.35 eV below the given state, which may be short-lived.", "Cl*, with the layer, moves an atom of the slab by about 2.07 Å, so it doesn't simply lie on the face as that was cut."]}, "run_times": ["a search for a fragment's layers with the learned potential PET-MAD (96 atoms): 2,036 s on 16 vCPUs (AMD EPYC).", "anneals by molecular dynamics, and relaxations with a learned potential, and not DFT (86 atoms): 77 s on one shared H100.", "relaxations with a learned potential, and not DFT (86 atoms): 2 s on one shared H100.", "rev-vdW-DF2 relaxation of a slab in our DFT code, 4 runs (86 atoms): 74 to 149 s each on 16 vCPUs (AMD EPYC).", "rev-vdW-DF2 single point on a slab in our DFT code, with a search for lower electronic states (86 atoms): 231 s on 16 vCPUs (AMD EPYC).", "a search for a fragment's poses with the learned potential PET-MAD (80 atoms): 758 s on 16 vCPUs (AMD EPYC).", "a search for a step's saddles with the learned potential PET-MAD, 2 runs (80 to 94 atoms): 1,072 to 1,288 s each on 16 vCPUs (AMD EPYC, Intel Xeon).", "a search for a fragment's poses among spectators with the learned potential PET-MAD (94 atoms): 1,384 s on 16 vCPUs (AMD EPYC)."]}